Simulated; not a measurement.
{"step": "Si2Cl6* → 2 SiCl3*", "face": "PtSi(011)", "about": "Part of a network of reactions for the thermal atomic layer deposition of PtSi on itself. The slab was cut from the crystal at rev-vdW-DF2's lattice (a = 5.657, b = 3.626, c = 5.967 Å), and is 8.2 Å thick, with its lowest 50% of atoms held and Si outermost. In rev-vdW-DF2 it had the lowest surface energy of 37 endings of 9 low-index faces that aren't polar, each in its smallest cell, at chemical potentials midway between those of the film's equilibria with its two neighbouring solids. In rev-vdW-DF2's tests of this slab with Cl, CO and an adatom, a finer k-mesh than the energies' moved an energy of adsorption by up to 0.02 eV (1.4%), and more held layers by 0.11 eV (9.7%), where the percentages are of those energies' mean size.", "method": "Plane-wave PAW DFT in our DFT code. rev-vdW-DF2 made the structures and vibrations, from starts that learned potentials proposed, and r²SCAN+rVV10, optB88-vdW and RPBE are single points on those structures. optB88-vdW is close kin to rev-vdW-DF2, so their agreement shows little, and RPBE has no dispersion, so it binds large fragments too weakly. A star marks what is adsorbed. Each fragment is alone in its cell on a clean face, where a film that grows is crowded and rough. Energies are electronic, with no zero-point energy unless they say so. The slab is Pt48Si48, with its lowest 48 atoms held, in a cell of 1.58 nm² by 27.5 Å, with a dipole correction. Its k-mesh is 2×2 shifted for structures and 2×2 shifted for energies, which are extrapolated from a Gaussian smearing of 0.2 eV. Each energy had a search for lower electronic states. rev-vdW-DF2's also tested for a magnet, and the other methods have spin only where it found one. Wavenumbers are with the slab held still, so by the reduced mass the stretch of a bond to one of its atoms is too low, by up to about half where that atom is much the lighter. Reactants and products are each at their lowest found, and apart, from runs that aren't among those timed here. For a metal complex that any cycle doses, a whole silane, H2, O2, O3 and N2O, that is only among the forms in which it lands from the gas. Free molecules and solids were relaxed in rev-vdW-DF2 too, in cells and meshes of their own, and each method has one cutoff for them and the slab. Atoms count as bonded within 1.22 times the sum of their covalent radii plus 0.1 Å, and hollows of different stacking aren't told apart.", "search": "The learned potential PET-MAD began 36 scans and 80 guesses with the bonds half made, and refined the lowest. Another learned potential climbed from 32 copies of the lowest tops. DFT tried 3 of the lowest paths, and a lower one may exist. Moves between sites and conformers are taken to be faster than the step. One calculator jumped between all these structures, which is the likely cause of any warning on its trajectory's energy.", "known_errors": ["Against 15 barriers of small molecules on Ru, Rh, Ir and NiAl, derived from measurements (three are those of functionals that match molecular beams, one of them RPBE), the mean absolute error was 0.41 eV (46% of the mean size) in rev-vdW-DF2, 0.50 (55%) in r²SCAN+rVV10, 0.35 (39%) in optB88-vdW and 0.16 (18%) in RPBE. On average rev-vdW-DF2 put the 7 from the gas 0.56 eV (77%) too low, the 5 splittings on the surface 0.29 eV (31%) too low and the 3 recombinations 0.28 eV (22%) too high. In rev-vdW-DF2, 29 differences between them of over 0.2 eV (0.87 on average) were 58% off, and 86% had the right sign. So rev-vdW-DF2 missed our pass mark (0.2 eV and 25%, with differences under 50% off and 85% right in sign). RPBE met it. Trends between faces are barely tested. No measured case had a halogen, a precursor or a large ligand, or was on Mo or a silicide.", "A random 162 steps were searched again on PET-MAD alone, about three times as hard and from another seed. In rev-vdW-DF2 its top was over 0.1 eV lower (about 14% of a typical barrier) in 24, and that much higher in 11. Only 10 of the lower ones were converged saddles that lead to the products, and those were at most 0.5 eV lower.", "As a test of the program alone, VASP made r²SCAN+rVV10 single points on the same structures for 1099 steps of smaller fragments without spin. Its barriers differed from our DFT code's by a mean 0.004 eV (0.6% of their mean size), and by at most 0.03."], "outcome": "The top is a saddle that was converged on DFT's forces, with a negative curvature along its mode. DFT relaxations from its two sides gave the structures before and after it. Those could stop at 0.05 eV/Å, so either may be a shelf and no true minimum. It's the highest point of a path of several stages, not all of which DFT followed. The reactants are still whole on both sides of this saddle, so it only changes how they're bound. A further search went on from there towards the products, and its top lies 0.01 eV lower in rev-vdW-DF2, though that is no converged saddle.", "top_above_the_reactants_eV": {"rev-vdW-DF2": 0.45, "r²SCAN+rVV10": 0.43, "optB88-vdW": 0.51, "RPBE": 0.94, "range": "0.51 eV, 88% of their mean size (0.08 eV without RPBE)"}, "top_above_the_free_molecule_eV": {"rev-vdW-DF2": -0.05, "r²SCAN+rVV10": -0.14, "optB88-vdW": -0.16, "RPBE": 1.29, "range": "1.45 eV, 354% of their mean size (0.11 eV without RPBE)", "signs": "differ, but only by RPBE's"}, "reaction_energy_eV": {"rev-vdW-DF2": -1.73, "r²SCAN+rVV10": -2.02, "optB88-vdW": -1.68, "RPBE": -1.48, "range": "0.54 eV, 31% of their mean size (0.34 eV without RPBE)", "signs": "agree"}, "rates": {"about": "By transition-state theory, at kT/h over the highest in free energy of the top and the two sides, with no tunnelling, diffusion or count of equivalent paths. Where two fragments meet, a constant is per site, and is to be multiplied by both coverages. The adsorbate's atoms vibrate harmonically on a rigid slab, with imaginary modes and those under 50 cm⁻¹ raised to that, which understates the entropy of what is loosely bound.", "°C": [200, 300, 400], "forward": {"rev-vdW-DF2_zero_point_change_to_the_top_eV": -0.03, "rev-vdW-DF2_prefactor_over_the_top_at_300_°C_per_s": "1.6e+12", "log10_rate_constant_per_s": {"rev-vdW-DF2": [7.7, 8.5, 9.1], "r²SCAN+rVV10": [8.0, 8.7, 9.3], "optB88-vdW": [7.0, 8.0, 8.6], "RPBE": [2.5, 4.2, 5.4], "range": [5.5, 4.5, 3.9], "range_without_RPBE": [1.0, 0.7, 0.7]}}, "backward": {"rev-vdW-DF2_zero_point_change_to_the_top_eV": -0.03, "rev-vdW-DF2_prefactor_over_the_top_at_300_°C_per_s": "3.6e+12", "log10_rate_constant_per_s": {"rev-vdW-DF2": [-10.5, -6.5, -3.6], "r²SCAN+rVV10": [-13.3, -8.8, -5.6], "optB88-vdW": [-10.6, -6.5, -3.7], "RPBE": [-13.0, -8.5, -5.3], "range": [2.8, 2.3, 2.0], "range_without_RPBE": [2.8, 2.3, 2.0]}}, "from_the_gas": {"about": "Of an ideal gas that is trapped at every collision, and then either leaves or takes this step, on 15 sites a nm².", "collisions_per_site_and_s_at_10_Pa": [4900.0, 4500.0, 4100.0], "log10_chance_per_collision": {"rev-vdW-DF2": [-4.5, -4.4, -4.3], "r²SCAN+rVV10": [-3.5, -3.6, -3.6], "optB88-vdW": [-3.4, -3.5, -3.5], "RPBE": [-18.7, -16.2, -14.3], "range": [15.3, 12.7, 10.8], "range_without_RPBE": [1.1, 0.9, 0.8]}}}, "in_rev-vdW-DF2": {"apart": {"Si2Cl6*": "no bond to the slab", "SiCl3*": "Si to 1 Si"}, "along_the_path": {"before": {"eV_against_the_top_on_the_structures_mesh": -0.44, "parting_Si2–Si5_Å": 2.37, "bonded": "no bond to the slab"}, "top": {"eV_against_the_top_on_the_structures_mesh": 0.0, "parting_Si2–Si5_Å": 2.4, "bonded": "Cl to 1 Si; Si to 1 Si"}, "after": {"eV_against_the_top_on_the_structures_mesh": -0.01, "parting_Si2–Si5_Å": 2.44, "bonded": "Cl to 1 Si; Si to 1 Si"}}, "at_the_top": {"bonds_to_the_slab_Å": {"Cl1–Si(s)": [2.54], "Si5–Si(s)": [2.72]}, "own_bonds_Å": {"Cl1–Si2": 2.17, "Si2–Cl3": 2.05, "Si2–Cl4": 2.06, "Si2–Si5": 2.4, "Si5–Cl6": 2.1, "Si5–Cl7": 2.14, "Si5–Cl8": 2.1}, "bader_charge_e": -0.33, "bader_charges_e": {"Cl1": -0.68, "Si2": 1.89, "Cl3": -0.7, "Cl4": -0.73, "Si5": 2.03, "Cl6": -0.72, "Cl7": -0.71, "Cl8": -0.72}, "work_function_eV": {"clean": 5.07, "with_it": 5.42}, "largest_move_of_a_slab_atom_Å": 0.18, "wavenumbers_cm-1": "39i 15 29 32 37 44 51 75 85 109 123 136 155 174 179 213 224 278 364 400 452 510 538 565", "structure_Å": "Cl1 0.00 0.00 2.36; Si2 -1.40 -1.45 3.19; Cl3 -1.56 -0.77 5.12; Cl4 -3.21 -1.10 2.28; Si5 -0.56 -3.65 2.77; Cl6 -2.05 -5.14 2.77; Cl7 -0.07 -3.87 4.85; Cl8 1.39 -4.06 2.11; Si(s) 0.08 0.05 -0.18; Si(s) -1.10 -3.31 0.13"}}, "notes": ["Si2Cl6* is taken as it lands from the gas, with no full bond from its Si to the slab. A form with one may be much lower, and may be the one in which it lands on another face.", "In RPBE the reactant lies above the free molecule at this structure, so that method's rates here mean little."], "run_times": ["a search for a fragment's poses with the learned potential PET-MAD (104 atoms): 710 s on 16 vCPUs (AMD EPYC).", "a search for a step's saddles with the learned potential PET-MAD, 2 runs (104 atoms): 4,009 to 4,074 s each on 16 vCPUs (AMD EPYC, Intel Xeon).", "rev-vdW-DF2 search for a saddle and its ends in our DFT code, with the learned potential PET-MAD choosing the steps, 2 runs (104 atoms): 1,773 to 2,309 s each on 16 vCPUs (AMD EPYC).", "rev-vdW-DF2 relaxation of a slab in our DFT code (96 atoms): 43 s on 16 vCPUs (AMD EPYC).", "rev-vdW-DF2 single point on a slab in our DFT code, with a search for lower electronic states, 3 runs (96 to 104 atoms): 36 to 480 s each on 16 vCPUs (AMD EPYC, Intel Xeon).", "r²SCAN+rVV10 single point on a slab in our DFT code, with a search for lower electronic states, 2 runs (96 to 104 atoms): 139 to 651 s each on 16 vCPUs (AMD EPYC, Intel Xeon).", "optB88-vdW single point on a slab in our DFT code, with a search for lower electronic states, 2 runs (96 to 104 atoms): 39 to 69 s each on 16 vCPUs (AMD EPYC, Intel Xeon).", "RPBE single point on a slab in our DFT code, with a search for lower electronic states, 2 runs (96 to 104 atoms): 25 to 32 s each on 16 vCPUs (AMD EPYC).", "searches for saddles and their ends with a learned potential, and not DFT (104 atoms): 19 s on one shared H100.", "rev-vdW-DF2 force constants of an adsorbate by finite differences in our DFT code, 2 runs (104 atoms): 436 to 467 s each on 16 vCPUs (AMD EPYC)."]}